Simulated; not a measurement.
{"material": "amorphous Ti₆₉Bi₃₁ oxide", "nominal_atomic_percent": {"Bi": 10.9, "O": 64.85, "Ti": 24.25}, "how_its_cells_were_made": "The learned potential PET-MAD-S 1.6 cooled 6 melts of about 99 atoms (starting temperature 3400 to 3900 K) at 75 to 87 K/ps, with its pressure corrected to DFT's, to 45% of their starting temperature, and then to 300 K in a few ps. VASP, in r²SCAN+rVV10 without spin, then relaxed each glass's atoms and volume at 0 K. Springs kept the hot anions from pairing. So fast a quench leaves more disorder than a real glass has, and the composition may really crystallise or unmix.", "cell": "Number 1 of 6. One cell's values scatter about the glass's.", "atoms_in_the_cell": {"Bi": 10, "O": 63, "Ti": 24}, "structure": {"method": "A learned potential's quench, last relaxed in r²SCAN+rVV10 by our DFT code.", "cubic_cell_side_angstrom": 10.833, "positions_angstrom": {"Bi": [[0.19, 7.57, 5.93], [8.79, 4.68, 1.68], [0.36, 6.7, 10.51], [1.51, 10.43, 7.62], [3.91, 7.74, 7.67], [1.35, 2.98, 10.62], [7.02, 10.31, 8.36], [7.51, 10.45, 2.95], [1.92, 8.42, 2.78], [9.59, 0.69, 5.85]], "O": [[5.89, 3.75, 6.0], [7.69, 1.06, 0.12], [2.64, 1.29, 9.42], [8.43, 8.21, 9.56], [4.78, 1.52, 4.51], [0.15, 3.2, 2.79], [1.49, 6.59, 1.72], [1.14, 2.55, 5.72], [4.25, 2.02, 1.72], [2.82, 5.57, 6.61], [4.89, 7.77, 2.4], [3.78, 10.0, 3.67], [3.95, 9.71, 8.64], [2.65, 4.11, 2.04], [8.55, 8.68, 4.13], [8.83, 7.27, 6.41], [6.94, 2.02, 2.71], [1.56, 9.74, 9.96], [2.21, 1.35, 3.48], [9.72, 5.98, 8.87], [7.54, 1.95, 5.35], [9.96, 10.77, 9.61], [5.9, 8.06, 10.54], [3.2, 7.26, 10.01], [7.16, 5.71, 0.5], [8.22, 1.43, 8.21], [6.22, 9.8, 4.56], [9.37, 6.78, 0.9], [7.04, 5.74, 8.68], [8.51, 3.64, 10.03], [10.65, 2.72, 9.09], [3.69, 3.49, 10.36], [3.31, 3.73, 5.11], [6.05, 3.39, 0.55], [3.68, 9.57, 0.87], [5.02, 0.87, 10.18], [4.51, 5.25, 8.45], [1.88, 8.37, 7.38], [3.58, 2.81, 7.48], [6.1, 7.24, 4.98], [0.02, 9.74, 6.14], [7.81, 8.57, 1.74], [1.66, 4.97, 9.65], [8.48, 3.85, 7.19], [0.15, 8.07, 3.83], [3.01, 0.4, 6.13], [3.03, 7.49, 4.35], [10.39, 1.38, 0.8], [6.71, 8.21, 7.46], [0.22, 4.75, 6.95], [5.42, 4.15, 3.17], [5.62, 10.78, 1.88], [1.75, 0.36, 1.38], [10.56, 9.09, 1.36], [10.11, 0.6, 3.71], [4.43, 9.04, 6.04], [0.02, 4.74, 0.8], [4.41, 5.68, 0.69], [9.19, 6.09, 3.27], [5.72, 0.7, 7.09], [8.11, 10.08, 6.47], [1.04, 5.36, 4.27], [6.05, 3.06, 8.67]], "Ti": [[9.43, 7.78, 2.71], [6.13, 2.71, 4.2], [4.46, 7.7, 0.65], [4.82, 10.77, 5.67], [9.17, 1.54, 9.92], [2.72, 1.96, 5.13], [0.44, 1.45, 2.63], [7.41, 8.37, 5.59], [3.45, 5.42, 9.89], [6.1, 1.5, 0.94], [1.15, 4.88, 2.5], [7.64, 7.54, 0.25], [3.63, 0.31, 2.3], [9.91, 4.27, 8.23], [7.14, 2.67, 7.06], [6.89, 4.36, 9.91], [4.3, 2.29, 9.15], [1.58, 4.47, 5.74], [4.7, 8.18, 4.2], [4.25, 4.31, 6.77], [4.52, 3.95, 1.65], [8.1, 7.06, 8.15], [3.35, 10.48, 10.11], [0.27, 10.4, 0.28]]}}, "density": {"method": "The volume that VASP's r²SCAN+rVV10 gave after the learned potential's quench.", "known_error": "It was 4% from the measured density (root mean square) in 45 oxide glasses and dense films.", "g_per_cm3": 5.55}, "thermal_conductivity": {"method": "Calculated by the harmonic theory of Allen and Feldman, in r²SCAN+rVV10 without spin, by our plane-wave PAW DFT code. That relaxed the cell's atoms again at its volume, to 0.003 eV/Å, and found its force constants by perturbation theory, at 500 eV and Γ. They were interpolated to 4×4×4 wavevectors, with the long-ranged forces of the Born charges. A mode's diffusivity sums its couplings to the others by the heat flux, and we gave that sum's delta function a Gaussian's standard deviation of 1.1 meV, which is four spacings of the lower half of the modes. The modes have Bose–Einstein statistics, and the structure is frozen at every temperature. Anharmonicity, the long free paths of sound waves, any electrons' heat and a film's interfaces are left out.", "known_error": "It usually reads low, and it failed its check on films. For about 55 bulk oxide glasses at room temperature, it gave a median 0.8 of the measured value, and 0.65 to 1.1 for eight in ten. About a quarter of those were measured as diffusivities, which we multiplied by our own heat capacities. For 19 oxide and nitride films the median was 0.8 too, but that range was 0.5 to 1.6, and it predicted the changes between one laboratory's films no better than assuming none. In–Zn and In–Ga–Zn oxides read 0.45 to 0.75, and no oxide of Hf or Zr could be checked. Other temperatures are nearly unchecked, and the cold values can be much lower still, as Si₃N₄'s was at 100 K.", "at_300_k_w_per_m_k": 0.803, "along_x_y_and_z_at_300_k_w_per_m_k": [0.843, 0.704, 0.86], "by_temperature_w_per_m_k": {"100 K": 0.367, "150 K": 0.531, "200 K": 0.652, "250 K": 0.74, "300 K": 0.803, "400 K": 0.881, "500 K": 0.926, "600 K": 0.952}}, "dielectric_response": {"method": "Perturbation theory in r²SCAN+rVV10 by our DFT code, on a shifted 2×2×2 mesh, with the ions' part from the harmonic modes at Γ. One soft mode can dominate that part in a cell.", "known_error": "These weren't themselves checked against measurements. In 356 oxide cells both constants were a median 2% above those of a method in VASP, whose static constant erred by about 25% against measured oxides. That one was 1.6 to 1.8 times too high for five of nine films with much La or Zr, and only 0.4 to 0.6 of the four highest measured constants, those of Nb₂O₅, SrTa₂O₆, LaLuO₃ and a bismuth borate.", "electronic_dielectric_constant": 5.35, "static_dielectric_constant": 31.7, "mean_born_charges_e": {"Bi": 4.44, "O": -2.65, "Ti": 5.11}}, "run_times": ["r²SCAN+rVV10 relaxation, perturbation theory with a field and Allen–Feldman sums in our DFT code (97 atoms): 574 s on 16 vCPUs (AMD EPYC)."]}